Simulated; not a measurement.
{"formula": "Ca4MnTa3N8", "space_group": "R-3m", "property": "plasma frequency and Fermi velocity", "method": {"name": "r²SCAN", "program": "The DFT code and BoltzTraP2 26.3.1", "known_error": "In our tests on 28 metals, its plasma frequencies missed the measured ones by 13% in the median and were mostly too high, most of all in the magnets Fe and FeSn, at 1.7 and 2.6 times the measured."}, "notes": ["BoltzTraP2 interpolated the bands from 319 irreducible k-points. The sums over the Fermi surface are at 300 K, without spin–orbit coupling. The plasma frequency is Drude's, unscreened. All electrons are taken to have one mean free path λ, which isn't calculated. Correlations that make electrons heavier are left out.", "These are the figures of the magnetic order that is given, and can change much with that order.", "The remaining notes are on the crystal's structure and ground state.", "r²SCAN can give a metal moments that are too large, or that the real one lacks, and can choose the wrong order."], "caution": "The crystal's structure or ground state is in some doubt; see the notes after the results.", "structure": {"cell": {"a": 6.384, "c": 16.479}, "sites": [["Ca", "3a", 0, 0, 0], ["Ca", "9e", 0.5, 0, 0], ["Mn", "3b", 0, 0, 0.5], ["Ta", "9d", 0.5, 0, 0.5], ["N", "6c", 0, 0, 0.2376], ["N", "18h", 0.1589, 0.8411, 0.097]], "relaxed_in": "r²SCAN", "starting_structure": "a calculated one from the Alexandria database"}, "values": {"plasma_frequency_eV": 3.54, "rms_fermi_velocity_1e5_m_per_s": 4.84, "resistivity_times_mean_free_path_1e-16_ohm_m2": 20.7, "lowest_plasma_frequency_eV": 3.21, "highest_plasma_frequency_eV": 3.7, "resistivity_times_mean_free_path_along_best_axis_1e-16_ohm_m2": 19.1, "resistivity_times_mean_free_path_along_worst_axis_1e-16_ohm_m2": 24.8, "spin_polarisation_of_current_percent": -17}, "ground_state": {"method": "r²SCAN", "program": "dft", "energy_above_hull_meV_per_atom": 40, "magnetic_order": "ferromagnetic"}, "notes_on_the_results": {"notes": ["The plasma frequency is 3.70 eV in the ab plane and 3.21 along c, with a root mean square of 3.54.", "The resistivity times λ is 19.1 × 10⁻¹⁶ Ω m² in the ab plane and 24.8 along c, with a harmonic mean of 20.7.", "The mean plasma frequency is 2.28 eV for the majority spin and 2.71 eV for the minority spin, which add in squares. In these sums the two spins have 0.17 and 0.07 states per eV and atom, with root-mean-square velocities of 3.73 and 6.75 × 10⁵ m/s. With one relaxation time, the current's spin polarisation is 17%, in favour of the minority spin.", "The remaining notes are on the crystal's structure and ground state.", "Without a U, r²SCAN may turn an insulating nitride with moments into a metal: in our tests HSE06 opened a gap of over 0.3 eV in 12 of 40 such metals."]}, "run_times": {"this_property": ["r²SCAN single point with band energies, 3 runs (16 atoms, 1,188 k-points, spin-polarised): from 62 s (bands at 114 k-points) to 1.8 min (bands at 320 k-points) on 16 vCPUs (AMD EPYC), summing to 4.3 min.", "BoltzTraP2, band interpolation and Boltzmann transport, 2 runs (16 atoms, 8 bands): 4 s (319 irreducible k-points) and 5 s (114 irreducible k-points) on 4 vCPUs (AMD EPYC).", "Together these used 70 vCPU-minutes."]}}